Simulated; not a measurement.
{"formula": "LaCu2Zn", "space_group": "R3m", "property": "optical response and colour of a metal", "method": {"name": "r²SCAN", "program": "dft", "known_error": "In our tests on 21 metals, its reflectance near 633 nm missed the measured one by 4 percentage points in the median, but by 19 to 28 in copper, TiN and AuAl₂, and in an earlier test by 38 in VN."}, "notes": ["The spectrum is that of independent particles, without local fields or spin–orbit coupling. The free electrons' damping isn't calculated, but taken as 0.1 eV. The transitions between bands are smeared by 0.1 eV, and their lifetimes, which would smooth peaks and dips, are left out.", "A reflectance is a flat surface's at normal incidence, and the colour is that of its mirror reflection in daylight. They and ε are means over polarisations. The film is free-standing and has that mean ε, and the sunlight is AM1.5G. The sphere is far smaller than the wavelength, and a value for a range is a mean over photon energy.", "r²SCAN puts the filled d bands of Cu too high, so any transitions from them begin too low, in a true metal by some tenths of an eV. r²SCAN misplaces the f levels of La, so the transitions from or to them are unreliable.", "The lowest plasmon is taken as the first energy at which ε₁ rises through zero with an ε₂ under 2, or under 5 if that zero is sharp. The strongest peak of energy loss can lie far higher. Over 8 eV ε₁ often grazes zero, so the plasmon can be many eV wide, and another zero could have counted. Its energy hasn't been tested against measurement."], "caution": "The crystal's structure or ground state is in some doubt; see the notes after the results.", "structure": {"cell": {"a": 4.219, "c": 15.151}, "sites": [["La", "3a", 0, 0, 0], ["Cu", "3a", 0, 0, 0.1982], ["Cu", "3a", 0, 0, 0.5143], ["Zn", "3a", 0, 0, 0.8012]], "relaxed_in": "r²SCAN", "starting_structure": "a calculated one from the Alexandria database"}, "values": {"unscreened_plasma_energy_of_free_electrons_eV": 5.01, "least_unscreened_plasma_energy_over_polarisations_eV": 3.72, "polarisation_of_plasmon_and_onset": "across c", "lowest_plasmon_eV": 11.62, "interband_onset_eV": null, "reflectance_percent": {"450 nm": 52, "550 nm": 59, "633 nm": 67, "650 nm": 68}, "permittivity_at_633_nm": {"ε1": -11, "ε2": 14}, "interband_ε2": {"0.5 eV": 63, "0.75 eV": 44, "1 eV": 36, "1.25 eV": 29, "1.5 eV": 22, "2 eV": 13, "3 eV": 8.5, "5 eV": 8.1}, "plasmonic_quality_−ε1/ε2_at_633_nm": 0.82, "colour_CIELAB": {"L*": 82, "a*": 4, "b*": 7, "C*": 8}, "sunlight_absorbed_by_an_opaque_piece_percent": 34, "daylight_through_a_10_nm_film_percent": 35, "width_of_hyperbolic_range_eV": 0.0, "absorption_of_a_small_sphere_in_water_um2_per_um3": {"400 to 700 nm": 24, "700 to 1350 nm": 4.6}, "mean_interband_ε2_from_800_to_2500_nm": 37}, "ground_state": {"method": "r²SCAN", "program": "dft", "energy_above_hull_meV_per_atom": 61, "magnetic_order": "none"}, "notes_on_the_results": {"notes": ["The free electrons' plasma energy is 5.01 eV (5.5 across c and 3.7 along c). The plasmon is given for light polarised across c, where the crystal conducts best. That polarisation's ε₁ first rises through zero at 4.36 eV, but with an ε₂ of 4.0 that is too damped to count as a plasmon. With such a loss a zero counts only if its width is under a fifth of its energy, and this one's width is 1.47 eV. The lowest zero that is sharp, or has little loss, is the plasmon at 11.62 eV.", "Up to 8 eV, the mean ε₂ of the transitions between bands has a local peak of 8.3 at 5.0 eV. For light polarised across c, the ε₂ of the transitions between bands is already over 1 at 0.3 eV, the lowest energy that is looked at, so no onset is given. A clear window, in which it stays under 1 just above the plasmon, is looked for only where the plasmon lies under 5 eV.", "At 633 nm, depending on the polarisation, it reflects 70% across c and 62% along c, a contrast of 8 points.", "Between 0.5 and 5 eV, a small sphere of it in water absorbs with its most prominent peak at 4.08 eV, where its cross-section for each volume is 79 μm² per μm³ and ε is −1.8 + 4.1i. The sphere's plasmon needs ε₁ near −3.5 and a small ε₂.", "From 2.50 eV to 3.43 eV, ε₁ is negative for one polarisation and positive for another, and that is the widest of several such stretches. But to count as hyperbolic it has to be larger in size than ε₂ in both, and no such range is 0.05 eV wide. Within that stretch it comes nearest at 2.88 eV, where ε is −5.1 + 7.5i across c and 1.6 + 10i along c.", "The remaining notes are on the crystal's structure and ground state.", "Another structure of this formula, one built by analogy with a form of LaMgCu₂, in space group P6_3/mmc, lies 44 meV per atom below the crystal."]}, "run_times": {"this_property": ["r²SCAN single point with independent-particle optics (4 atoms, 700 k-points, 175-point k-mesh for the optics, 68 bands, k·p interpolation between the k-points): 68 s on 4 vCPUs (Intel Xeon)."]}}